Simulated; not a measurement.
{"formula": "Zr2Nb2Pd", "space_group": "I4/mmm", "property": "optical response and colour of a metal", "method": {"name": "r²SCAN", "program": "dft", "known_error": "In our tests on 21 metals, its reflectance near 633 nm missed the measured one by 4 percentage points in the median, but by 19 to 28 in copper, TiN and AuAl₂, and in an earlier test by 38 in VN."}, "notes": ["The spectrum is that of independent particles, without local fields or spin–orbit coupling. The free electrons' damping isn't calculated, but taken as 0.1 eV. The transitions between bands are smeared by 0.1 eV, and their lifetimes, which would smooth peaks and dips, are left out.", "A reflectance is a flat surface's at normal incidence, and the colour is that of its mirror reflection in daylight. They and ε are means over polarisations. The film is free-standing and has that mean ε, and the sunlight is AM1.5G. The sphere is far smaller than the wavelength, and a value for a range is a mean over photon energy.", "The lowest plasmon is taken as the first energy at which ε₁ rises through zero with an ε₂ under 2, or under 5 if that zero is sharp. The strongest peak of energy loss can lie far higher. Over 8 eV ε₁ often grazes zero, so the plasmon can be many eV wide, and another zero could have counted. Its energy hasn't been tested against measurement."], "structure": {"cell": {"a": 3.364, "c": 16.833}, "sites": [["Zr", "4e", 0, 0, 0.4003], ["Nb", "4e", 0, 0, 0.2053], ["Pd", "2a", 0, 0, 0]], "relaxed_in": "r²SCAN", "starting_structure": "a guess, made by putting other elements into another crystal's structure, and relaxing or resizing it with learned potentials"}, "values": {"unscreened_plasma_energy_of_free_electrons_eV": 4.72, "least_unscreened_plasma_energy_over_polarisations_eV": 3.82, "polarisation_of_plasmon_and_onset": "across c", "lowest_plasmon_eV": 10.93, "interband_onset_eV": null, "reflectance_percent": {"450 nm": 59, "550 nm": 62, "633 nm": 64, "650 nm": 64}, "permittivity_at_633_nm": {"ε1": -7.4, "ε2": 28}, "interband_ε2": {"0.5 eV": 107, "0.75 eV": 57, "1 eV": 52, "1.25 eV": 36, "1.5 eV": 31, "2 eV": 26, "3 eV": 15, "5 eV": 14}, "plasmonic_quality_−ε1/ε2_at_633_nm": 0.27, "colour_CIELAB": {"L*": 83, "a*": 0, "b*": 3, "C*": 3}, "sunlight_absorbed_by_an_opaque_piece_percent": 35, "daylight_through_a_10_nm_film_percent": 18, "width_of_hyperbolic_range_eV": 0.0, "absorption_of_a_small_sphere_in_water_um2_per_um3": {"400 to 700 nm": 13, "700 to 1350 nm": 3.8}, "mean_interband_ε2_from_800_to_2500_nm": 51}, "ground_state": {"method": "r²SCAN", "program": "dft", "energy_above_hull_meV_per_atom": 0, "magnetic_order": "none"}, "notes_on_the_results": {"notes": ["The free electrons' plasma energy is 4.72 eV (5.1 across c and 3.8 along c). The plasmon is given for light polarised across c, where the crystal conducts best. That polarisation's ε₁ first rises through zero at 4.57 eV, but with an ε₂ of 11 that is too damped to count as a plasmon. The lowest zero that is sharp, or has little loss, is the plasmon at 10.93 eV.", "For light polarised across c, the ε₂ of the transitions between bands is already over 1 at 0.3 eV, the lowest energy that is looked at, so no onset is given. A clear window, in which it stays under 1 just above the plasmon, is looked for only where the plasmon lies under 5 eV.", "At 633 nm, depending on the polarisation, it reflects 65% across c and 61% along c, a contrast of 4 points.", "Between 0.5 and 5 eV, a small sphere of it in water absorbs with its most prominent peak at 4.48 eV, where its cross-section for each volume is 39 μm² per μm³ and ε is −1.6 + 10i for the polarisation that absorbs most. The sphere's plasmon needs ε₁ near −3.5 and a small ε₂.", "From 3.96 eV to 4.55 eV, ε₁ is negative for one polarisation and positive for another, and that is the widest of several such stretches. But to count as hyperbolic it has to be larger in size than ε₂ in both, and no such range is 0.05 eV wide. Within that stretch it comes nearest at 4.14 eV, where ε is −1.6 + 12i across c and 1.8 + 14i along c."]}, "run_times": {"this_property": ["r²SCAN single point with independent-particle optics (5 atoms, 675 k-points, 54 empty bands, k·p interpolation between the k-points): 5.2 min on 4 vCPUs (AMD EPYC)."]}}